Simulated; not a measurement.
{"formula": "Ba3V2O7", "space_group": "I4/mmm", "property": "a calculation that gave no result", "of": {"calculation": "a search for hops corrected in HSE06", "settings": {"ion": "Ba", "by": "interstitial", "directions": 1}}, "method": {"name": "a search for hops corrected in HSE06, for the crystal as relaxed in r²SCAN+U (U = 1 eV on V)", "program": "dft"}, "notes": ["The remaining notes are on the crystal's structure and ground state.", "r²SCAN+U can choose the wrong magnetic order, or give one to a crystal that really has none.", "A U can give moments to a compound with one d electron that really has none, as it does the metal SrVO₃, and VO₂, whose ions really pair."], "caution": "Some of these results are doubtful; see the notes after them.", "structure": {"cell": {"a": 4.03, "c": 20.74}, "sites": [["Ba", "2a", 0, 0, 0], ["Ba", "4e", 0, 0, 0.1796], ["V", "4e", 0, 0, 0.4054], ["O", "2b", 0, 0, 0.5], ["O", "4e", 0, 0, 0.3169], ["O", "8g", 0, 0.5, 0.0938]], "relaxed_in": "r²SCAN+U (U = 1 eV on V)", "starting_structure": "a calculated one from the Open Quantum Materials Database"}, "ground_state": {"method": "r²SCAN+U", "program": "dft", "energy_above_hull_meV_per_atom": 52, "magnetic_order": "antiferromagnetic"}, "notes_on_the_results": {"notes": ["Those differ slightly, which adds to the error of any difference between the runs, and can by itself fail a check.", "No barrier is given for interstitial Ba, since in the interstitial's supercell, atoms over 4.5 Å from the interstitial ended with their orbitals filled otherwise than in the perfect crystal. The search ran in the learned potential PET-OMat, in a supercell of 48 atoms that repeats every 8.1 Å, with the crystal's lattice held. The interstitial is made by adding Ba²⁺, against a uniform background charge. The lattice is r²SCAN+U's, and HSE06's own could give another barrier. r²SCAN+U by the DFT code ran first, and put the saddle that seems to limit the path at 1.36 eV, with no correction for the cell's size. That isn't HSE06's value. In PET-OMat the perfect supercell is slightly unstable: relaxed from small random shifts, its atoms end up to 0.10 Å from their sites, and its energy falls by 1.5 meV per atom, or 0.07 eV in all. The hops are those of the distorted supercell, with one of each kind standing for the rest. As the potential relaxes it in this supercell, without DFT, the interstitial is at (0.00, 0.50, 0.25), with 4 O at 2.48 Å and 4 Ba at 2.89 Å. Energies are counted from the interstitial's lowest form, and the potential's values, in the same supercell, are in brackets. Those values, all of the potential's other figures below and the lengths of the hops come from structures that the potential relaxed and DFT didn't. The hop calculated in HSE06 is one in which 2 atoms move together, by 2.50 and 2.50 Å, with its saddle at 1.05 eV (1.76). The potential's own energies, on structures that it relaxed and DFT didn't, give 1.76 eV in this supercell. Taken as they stand, DFT's give a path in the ab plane at 1.05 eV. That figure fails a check, so it may be far off, and doesn't count as a value. The potential's own figures are also in doubt, since the top of a hop that may decide the barrier changes from 1.76 to 0.81 eV between supercells of 48 and 288 atoms. Within one search, any second potential only recalculates the energies, with no atom moved, and its figures aren't given here.", "The remaining notes are on the crystal's structure and ground state.", "The lowest calculated mixture of competing phases rests on the fitted energy of V, with which that metal's compounds are usually off by 0.1 eV for each of its atoms, and seldom by over 0.3. Alloys and other metal-rich compounds of V are left out in r²SCAN+U, and one of them might lower the mixture."]}, "run_times": {"this_calculation": ["HSE06 single point, 16 runs (9 k-points, spin-polarised): from 13 s (24 atoms) to 5.7 min (49 atoms, charged cell) on 16 vCPUs, summing to 61 min.", "r²SCAN+U single point (24 atoms, 9 k-points, spin-polarised): 11 s on 4 vCPUs (AMD EPYC).", "r²SCAN+U single point, 3 runs (49 atoms, 9 k-points, spin-polarised, charged cell): 42 to 71 s each on 16 vCPUs (AMD EPYC), summing to 3.0 min.", "The learned potential PET-OMat, relaxations and nudged elastic bands for an interstitial's hops, then single points of the smaller cell in MACE-MPA-0 (49 atoms, at least 1 path, minima and saddles relaxed again with 289 atoms): 3.0 min on 16 vCPUs (AMD EPYC).", "The learned potential PET-OMat, finite-difference Hessian to precondition DFT's steps, 2 runs (49 atoms): 26 to 28 s each on 4 vCPUs (AMD EPYC).", "r²SCAN+U single point, 10 runs (49 atoms, 9 k-points, spin-polarised, charged cell): 1.7 to 14 min each on 16 vCPUs (AMD EPYC), summing to 51 min.", "Together these used 31 vCPU-hours."]}}